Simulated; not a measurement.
{"formula": "TlBSe3", "space_group": "Cc", "property": "large polarons", "method": {"name": "r²SCAN, by Fröhlich's model and Feynman's solution of it, from the band masses, the Born charges and the vibrations at Γ", "program": "dft", "known_error": "In our tests on six simple semiconductors and halides, the electrons' coupling lay within 20% of the value that follows from measurements in five (listed by Devreese, arXiv:cond-mat/0004497) and was half of it in CuCl (whose measured phonon we took from memory), and holes, edges of d or f bands and compounds of Pb, Bi or Po weren't tested."}, "notes": ["Spin–orbit coupling is left out. Where an edge is made of the levels of Tl or Se, other than s levels, it can change that carrier's mass severalfold, and the other values change with the mass.", "Masses are in electron masses, at the polar phonons' energy from each band edge, and α is the Fröhlich coupling. The model leaves out short-range forces, which can trap a carrier whatever its α.", "Here k is in the reciprocal vectors of the cell that is given."], "caution": "Some of these results are doubtful; see the notes after them.", "structure": {"cell": {"a": 7.366, "b": 12.324, "c": 6.207, "beta": 116.77}, "sites": [["Tl", "4a", 0, 0.169, 0], ["B", "4a", 0.0341, 0.4774, 0.5981], ["Se", "4a", 0.208, 0.4481, 0.9583], ["Se", "4a", 0.2748, 0.066, 0.5415], ["Se", "4a", 0.4214, 0.1643, 0.9096]], "relaxed_in": "r²SCAN", "starting_structure": "a measured one from the Crystallography Open Database"}, "values": {"electron_frohlich_coupling": null, "electron_polaron_binding_meV": null, "electron_polaron_mass_m_e": null, "hole_frohlich_coupling": null, "hole_polaron_binding_meV": null, "hole_polaron_mass_m_e": null, "mean_longitudinal_polar_phonon_meV": null}, "ground_state": {"method": "r²SCAN", "program": "dft", "energy_above_hull_meV_per_atom": 5, "magnetic_order": "none"}, "notes_on_the_results": {"notes": ["A polar vibration is so soft that the coupling depends on small errors in the forces. The lowest polar one lies at 26 cm⁻¹, and its kinetic energy is 74% Tl and 24% Se. Adding (2.5 meV)² to the square of each vibration's energy changes the coupling by more than our limit of 8%.", "ε∞ is 7.19 and ε₀ is 21.0, and 1/ε∞ − 1/ε₀, as a mean over directions, is 0.0904. The longitudinal polar modes that screen most lie between 6 and 12 meV. Of all this, only ε∞ counts as a value.", "Electrons, at a point near k = (0.06, 1, 0.29): the conductivity mass is 0.37, and α uses ⟨√m⟩² = 0.39. Summed over the polar modes, α is 2.38, and with a mean phonon of 9 meV the length √(ħ/2mω) is 33.9 Å. The polaron is bound by 21.0 meV, and its mass is 0.60. None of these numbers for the electrons counts as a value, since they rest on that soft vibration.", "Holes, at Γ: the conductivity mass is 1.2, and α uses ⟨√m⟩² = 1.3. Summed over the polar modes, α is 4.16, and with a mean phonon of 9 meV the length √(ħ/2mω) is 18.2 Å. The polaron is bound by 38.0 meV, and its mass is 4.7. With the band's anisotropy, the coupling is taken to add to the polaron's mass as α = 5.06 would in a round band. By direction and band, the masses run from about 0.76 to 4.4 or more, so one mass stands for them only roughly. None of these numbers for the holes counts as a value, since they rest on that soft vibration.", "With so narrow a calculated gap, ε∞ and a light band's mass can be far off, and the polarons' values with them.", "The remaining notes are on the crystal's structure and ground state.", "An estimate puts this formula's other structure higher. It rests on a stored DFT result in the DFT code's r²SCAN+rVV10, shifted by a fit to the scale of the DFT code's r²SCAN. Only the shift depends on a structure that a learned potential relaxed.", "Without spin–orbit coupling, a narrow gap in r²SCAN of a compound of Sb, Te, Hg or Tl can be too wide as well as too narrow."]}, "run_times": {"this_property": ["r²SCAN DFPT Γ-point phonons, permittivity and Born charges with their ground state (10 atoms, 60 k-points, further k-points of its own for the field's response): 66 s on 16 vCPUs (AMD EPYC).", "r²SCAN DFPT Γ-point phonons with their ground state (10 atoms, 252 k-points): 75 s on 16 vCPUs (AMD EPYC).", "r²SCAN single point with band energies, 2 runs (10 atoms, 36 k-points): 12 s (bands at 105 k-points) and 21 s (bands at 197 k-points) on 16 vCPUs (AMD EPYC).", "r²SCAN single point with band energies (10 atoms, 36 k-points, bands at 1 k-point): 8 s on 4 vCPUs (AMD EPYC).", "Together these used 47 vCPU-minutes."]}}